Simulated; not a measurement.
{"formula": "KAgInF6", "space_group": "C2", "property": "magnetic ordering temperature, exchange couplings and magnons", "method": {"name": "r²SCAN fit to collinear orders' energies, with a classical Monte Carlo", "program": "The DFT code and UppASD 6.0.2", "known_error": "Our tests had too few crystals with such spins to give its error."}, "notes": ["These values belong to the calculated collinear order, which may well not be the real one, and another order would have others.", "The couplings are from the energies of collinear orders, with the relaxed crystal held. 20 runs were made, in cells of up to 36 atoms. The k-meshes have 16 to 36 points.", "The model leaves out anisotropy, which can hold a collinear order against a small gain.", "The Curie–Weiss temperature is much rougher than an ordering temperature, and can have the wrong sign where couplings compete.", "A coupling's neighbours are the number of such pairs that an atom of its first site has, on average.", "With the same couplings, quantum spins S would have mean-field and Curie–Weiss temperatures (S + 1)/S times as large as these classical ones.", "The remaining notes are on the crystal's structure and ground state.", "r²SCAN can choose the wrong magnetic order, or give one to a crystal that really has none."], "caution": "Some of these results are doubtful; see the notes after them.", "values": {"curie_temperature_K": null, "mean_field_temperature_K": null, "curie_weiss_temperature_K": 1.2, "model_keeps_the_order": false, "magnon_bandwidth_meV": null, "mean_spins_with_what_they_induce_μB": {"Ag": 1.0}, "chief_couplings": [{"pair": "Ag–Ag", "distance_Å": 5.7, "neighbours": 4, "J_meV": 0.07}, {"pair": "Ag–Ag", "distance_Å": 5.97, "neighbours": 2, "J_meV": 0.04}, {"pair": "Ag–Ag", "distance_Å": 7.85, "neighbours": 4, "J_meV": -0.01}, {"pair": "Ag–Ag", "distance_Å": 7.98, "neighbours": 2, "J_meV": 0.0}]}, "structure": {"cell": {"a": 5.968, "b": 9.702, "c": 5.511, "beta": 92.08}, "sites": [["K", "2a", 0, 0, 0], ["Ag", "2b", 0, 0.6733, 0.5], ["In", "2b", 0, 0.3339, 0.5], ["F", "4c", 0.1353, 0.5033, 0.6985], ["F", "4c", 0.1549, 0.1986, 0.7322], ["F", "4c", 0.1949, 0.8268, 0.6867]], "relaxed_in": "r²SCAN", "starting_structure": "a calculated one from the Alexandria database"}, "ground_state": {"method": "r²SCAN", "program": "dft", "energy_above_hull_meV_per_atom": 52, "magnetic_order": "ferromagnetic", "kind_of_order_is_decided_in_this_method": false}, "notes_on_the_results": {"notes": ["They are fitted to E = −Σ J e·e over pairs of unit vectors, so a positive J favours parallel spins. There are 7 couplings, out to 8.3 Å, which take in those of longer bonds. Of the couplings, 3 are too small to tell from none, and taken as none. The fit misses the energies by 0.00 meV per spin, where those energies span 0.28 meV per spin. Divalent silver is like divalent copper, for which KCuF₃ came out over four times too warm, and it has hardly been tested here.", "All of one atom's couplings add up to: Ag +0.31 meV.", "Cooled in UppASD, the model ends in another collinear order, 0.03 meV per spin below this order. That gain is 16.5% of the cooled state's energy. In that state the Ag–Ag pairs at 7.85 Å that are parallel in this order have a mean cosine of −1.00, and the Ag–Ag pairs at 7.98 Å that are parallel in this order have a mean cosine of −1.00.", "In a classical Monte Carlo (UppASD) the cooled state orders at 0.97 K, against 1.4 K in mean field. Since that state isn't the collinear order that was calculated, neither of its temperatures is given as a value.", "The remaining notes are on the crystal's structure and ground state.", "The magnetic order is undecided, since the lowest states are too close to rank with confidence.", "Without a U, the gap in r²SCAN of a compound with moments on an open d shell can be several times too narrow."]}, "run_times": {"this_property": ["r²SCAN single point, 6 runs (18 atoms, spin-polarised): from 11 s (32 k-points) to 21 s (36 k-points) on 4 vCPUs (AMD EPYC), summing to 88 s.", "r²SCAN single point, 14 runs (spin-polarised): from 5 s (18 atoms, 36 k-points) to 27 s (36 atoms, 18 k-points) on 16 vCPUs, summing to 2.7 min.", "UppASD, classical Heisenberg Monte Carlo temperature scan with the model's ground state (1 spin and 6 couplings per cell, supercells of some thousands of spins): 27 s on 16 vCPUs (AMD EPYC).", "Together these used 57 vCPU-minutes."]}}